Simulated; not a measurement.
{"guest": "Sb", "face": "Pd(100)", "about": "Sb in place of Pd, from the face inwards. That bears on whether it gathers at the face of a growing film of Pd, or is buried in it.", "method": "Plane-wave PAW DFT in VASP 6.6.1, with its usual datasets at 450 eV. rev-vdW-DF2 made the structures, from the proposals of the learned potential PET-MAD. RPBE, BEEF-vdW and r²SCAN+rVV10 are single points on those, with all lengths scaled to each one's own lattice. The face is an ideal one, in a small cell with no other defect, and energies are electronic unless they say otherwise. The slab is Pd48, 9.7 Å thick with its lowest 16 atoms held, in a cell of 0.61 nm² by 23.3 Å. Its k-mesh is 3×3 for structures and 5×5 for energies, which are extrapolated from a Gaussian smearing of 0.2 eV, and have a dipole correction. The slab's runs have no spin, and each state was tested for a magnet from one start in rev-vdW-DF2. Against rev-vdW-DF2's, lengths are +1.8% in RPBE, +1.8% in BEEF-vdW, -0.3% in r²SCAN+rVV10. The guest is counted from SbH3 less 3/2 H2, in the gas, and the atom that it replaces from solid Pd.", "search": "One Pd atom was replaced in each of 3 of its planes. At each site, PET-MAD relaxed 32 starts up to 1.5 Å off the site, and DFT the lowest one or two that stayed within 2.4 Å of it and left the other atoms on theirs. Any structure in which whole planes of the film had slid was set aside, even if lower, since these values are for the unfaulted film. The guest may be lower between the atoms, on top of the face, or where a neighbour has filled the site, none of which is sought here, and nor is any barrier.", "known_errors": ["Our check against measurements, mostly quoted ones, had only lone atoms in pure metals, with no halogen and only two on a lattice site. It added the interstitials' zero-point energies. For the deepest H's energy against the enthalpy of solution in the bulk, in 14 cases (H), rev-vdW-DF2 was off by a mean 0.11 eV (24% of their mean size), and by 21% in the changes between them, which met our mark. The first figure is 42% in RPBE, 52% in BEEF-vdW and 23% in r²SCAN+rVV10. For the face's state against the deepest, beside the enthalpy of segregation, in 15 cases (C, S, Si and H), rev-vdW-DF2 was off by a mean 0.29 eV (23% of their mean size), and by 56% in the changes between them, which missed our mark. The first figure is 25% in RPBE, 25% in BEEF-vdW and 30% in r²SCAN+rVV10. Those on a lattice site were off by 0.70 eV (50%) and 0.75 eV (79%), against measurements that we had marked beforehand as weak.", "In random samples, the differences between a case's states and tops moved by a mean 0.01 eV (1% of their mean size) and at most 0.10 eV, in 174 cases, with two more k-points each way in rev-vdW-DF2. Lone atoms' formation energies then moved by a mean 0.01 eV (1% of their mean size) and at most 0.14 eV, in 171 cases. The Bader charges' grid wasn't tested.", "Our DFT code, a second code with its own datasets, differed on the energies between states and tops by a mean 0.02 eV (1% of their mean size) and at most 0.14 eV, in 122 cases, and in r²SCAN+rVV10 by a mean 0.02 eV (1% of their mean size) and at most 0.15 eV, in 122 cases. It didn't repeat the formation energies.", "On lattice sites, a larger slab moved those differences in rev-vdW-DF2 by a mean 0.11 eV (13% of their mean size) and at most 0.53 eV, in 18 cases, and the formation energies by a mean 0.09 eV (5% of their mean size) and at most 0.59 eV, in 20 cases.", "Between the atoms, a larger slab moved those differences in rev-vdW-DF2 by a mean 0.08 eV (4% of their mean size) and at most 0.37 eV, in 9 cases, and the formation energies by a mean 0.05 eV (4% of their mean size) and at most 0.20 eV, in 9 cases.", "With three times the starts, on the same potential, 1 of 119 states and 1 of 15 tops were new or over 0.05 eV lower."], "sites": [{"site_under_the_outermost_atoms_Å": 0.0, "the_guest_lies": "in the site", "formation_energy_eV": {"rev-vdW-DF2": -4.08, "RPBE": -3.36, "BEEF-vdW": -3.72, "r²SCAN+rVV10": -4.13, "range": "0.77 eV, 20% of their mean size", "signs": "agree"}, "energy_over_that_at_3.9_Å_eV": {"rev-vdW-DF2": -0.61, "RPBE": -0.42, "BEEF-vdW": -0.35, "r²SCAN+rVV10": -0.61, "range": "0.26 eV, 52% of their mean size", "signs": "agree"}, "in_rev-vdW-DF2": {"move_off_the_site_Å": 0.07, "height_over_the_clean_face's_outermost_atoms_Å": 0.07, "nearest_neighbours_Å": {"Pd": [2.76, 2.76, 2.76, 2.76, 2.79, 2.79, 2.79, 2.79]}, "bader_charge_e": 0.61, "largest_move_of_a_film_atom_Å": 0.04, "it_and_its_neighbours_Å": "Sb 0.00 0.00 0.07; Pd 1.95 -1.95 0.04; Pd -1.95 -1.95 0.04; Pd 1.95 1.95 0.04; Pd -1.95 1.95 0.04; Pd 0.00 -1.96 -1.92; Pd 0.00 1.96 -1.92; Pd 1.96 0.00 -1.92; Pd -1.96 0.00 -1.92"}}, {"site_under_the_outermost_atoms_Å": 1.9, "the_guest_lies": "in the site", "formation_energy_eV": {"rev-vdW-DF2": -3.54, "RPBE": -3.01, "BEEF-vdW": -3.44, "r²SCAN+rVV10": -3.61, "range": "0.60 eV, 18% of their mean size", "signs": "agree"}, "energy_over_that_at_3.9_Å_eV": {"rev-vdW-DF2": -0.07, "RPBE": -0.07, "BEEF-vdW": -0.07, "r²SCAN+rVV10": -0.09, "range": "0.02 eV, of values near zero", "signs": "agree"}, "in_rev-vdW-DF2": {"move_off_the_site_Å": 0.11, "height_over_the_clean_face's_outermost_atoms_Å": -1.82, "nearest_neighbours_Å": {"Pd": [2.75, 2.75, 2.75, 2.75, 2.76, 2.76, 2.77, 2.77, 2.83, 2.83, 2.83, 2.83]}, "bader_charge_e": 0.83, "largest_move_of_a_film_atom_Å": 0.09, "it_and_its_neighbours_Å": "Sb 0.00 0.00 -1.82; Pd 0.00 1.97 0.09; Pd 0.00 -1.98 0.09; Pd 1.98 0.00 0.09; Pd -1.98 0.00 0.09; Pd -1.95 1.95 -1.89; Pd -1.95 -1.96 -1.89; Pd 1.96 1.95 -1.89; Pd 1.96 -1.96 -1.89; Pd -1.95 0.00 -3.87; Pd 0.00 1.95 -3.87; Pd 0.00 -1.96 -3.87; Pd 1.96 0.00 -3.87"}}, {"site_under_the_outermost_atoms_Å": 3.9, "the_guest_lies": "in the site", "formation_energy_eV": {"rev-vdW-DF2": -3.46, "RPBE": -2.94, "BEEF-vdW": -3.37, "r²SCAN+rVV10": -3.52, "range": "0.58 eV, 17% of their mean size", "signs": "agree"}, "in_rev-vdW-DF2": {"move_off_the_site_Å": 0.05, "height_over_the_clean_face's_outermost_atoms_Å": -3.83, "nearest_neighbours_Å": {"Pd": [2.77, 2.77, 2.77, 2.77, 2.78, 2.78, 2.78, 2.78, 2.8, 2.8, 2.8, 2.8]}, "bader_charge_e": 0.79, "largest_move_of_a_film_atom_Å": 0.09, "it_and_its_neighbours_Å": "Sb 0.00 0.00 -3.83; Pd 1.96 1.96 -3.85; Pd -1.96 1.96 -3.85; Pd -1.96 -1.96 -3.85; Pd 1.96 -1.96 -3.85; Pd 0.00 1.96 -1.86; Pd 0.00 -1.96 -1.86; Pd 1.96 0.00 -1.86; Pd -1.96 0.00 -1.86; Pd -1.96 0.00 -5.83; Pd 1.96 0.00 -5.83; Pd 0.00 1.96 -5.83; Pd 0.00 -1.96 -5.83"}}], "run_times": ["rev-vdW-DF2 single points on a crystal at several volumes in VASP (1 atoms): 374 s on 16 vCPUs (AMD EPYC).", "RPBE single points on a crystal at several volumes in VASP (1 atoms): 25 s on 16 vCPUs (AMD EPYC).", "BEEF-vdW single points on a crystal at several volumes in VASP (1 atoms): 225 s on 16 vCPUs (Intel Xeon).", "r²SCAN+rVV10 single points on a crystal at several volumes in VASP (1 atoms): 84 s on 16 vCPUs (AMD EPYC).", "a search with the learned potential PET-MAD, 4 runs (48 atoms): 34 to 55 s each on 16 vCPUs (AMD EPYC, Intel Xeon).", "rev-vdW-DF2 relaxation of a slab in VASP, with the learned potential PET-MAD choosing the steps, 5 runs (48 atoms): 507 to 610 s each on 16 vCPUs (AMD EPYC, Intel Xeon).", "rev-vdW-DF2 single point on a slab in VASP, with Bader's charges by critic2, 4 runs (48 atoms): 614 to 1,000 s each on 16 vCPUs (AMD EPYC, Intel Xeon).", "RPBE, BEEF-vdW and r²SCAN+rVV10 single points on a slab in VASP, 4 runs (48 atoms): 2,390 to 3,263 s each on 16 vCPUs (AMD EPYC, Intel Xeon).", "rev-vdW-DF2 test for spin in VASP, 4 runs (48 atoms): 1,107 to 1,487 s each on 16 vCPUs (AMD EPYC, Intel Xeon).", "rev-vdW-DF2 relaxation of a molecule, and its single points in four functionals, in VASP, 2 runs (2 to 4 atoms): 132 to 213 s each on 16 vCPUs (AMD EPYC)."]}